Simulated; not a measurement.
{"material": "amorphous Be₀.₇Si₀.₃O₁.₃ on monolayer WS₂", "family": "amorphous insulators on monolayer channels", "design": {"channel": "WS2", "host": "Be", "guest": "Si", "share": 0.3, "nitrogen": 0}, "what": "one periodic stack of amorphous Be₀.₇Si₀.₃O₁.₃ and monolayer WS₂, with two interfaces", "formula": "Be45W12H8O87S24Si19", "method": "A stack is periodic, with one perfect trigonal prismatic sheet of 12 formula units between the two faces of a film of the insulator. The film was melted and quenched alone by the learned potential PET-MAD, with every mass set to 25 u, and four hydrogens on each face, which extra anions balance (two H₂O in an oxide). Restraints kept it within 21 Å, the anions apart, and each hydrogen on an anion near its face. That potential, with D3's dispersion, laid the sheet on the film and set the stack's height. Then r²SCAN+rVV10 relaxed its atoms for up to about eight steps at Γ, and r²SCAN at one other k-point lined up the sheet and the film's middle by the potentials at their atoms. The insulator's edges are medians over 6 cells of the glass alone, which PET-MAD quenched and r²SCAN relaxed. They are from PBE0 with 1/ε∞ of exact exchange, in one snapshot of PET-MAD's zero-point and 300 K vibrations. The sheet is cut from the 2H crystal, as r²SCAN+rVV10 relaxes that. Its edges are the free sheet's in HSE06, each moved as spin–orbit coupling moves r²SCAN's. The code is our DFT code, but for the crystal, the spin–orbit shifts and the glass's ε∞, which are VASP's.", "check_against_measurements": {"summary": "This method failed its check, against 20 barriers for holes by photoemission on MoS₂ and WS₂ of one or more layers. A change of insulator was 1.31 eV off (root mean square), where 0.5 was allowed and predicting no change gives 1.28. The values were 1.0 eV off, and the worst, one each of TiO₂ and ZnO, 2.5 eV. Three changes of channel on silica were 0.95 eV off, against 0.57. Six conduction edges by internal photoemission were from 0.4 eV too low to 1.4 eV too high. These figures are from before hydrogen was tethered to the anions in the melt. The channel's gap, which the barrier for electrons subtracts, is unchecked, as are the density, the permittivity and the bonds.", "properties": {}}, "caveats": ["The barriers rest on the dipoles of the film's faces, which the potential and the assumed amount of hydrogen set, and the standard errors leave that out. The potential feels no long-range field, and nothing keeps a film unpolarised. So a stack's barriers are for the film's middle, between faces whose own can differ by 2 eV. An insulator that is grown on a sheet may meet it quite differently, and its screening of the sheet's gap isn't included.", "A stack has a gap if r²SCAN gives it over 0.3 eV at its one k-point. The others are averaged in, and the mean is unsound if they are the majority.", "By our own rule, a cell is partly crystallised if its cations' strongest Bragg peak is over half a perfect crystal's. Glassy ones have 0.15 to 0.4 of it, and some lie between.", "The hybrid's gaps of these glasses can miss those of real films by about 2 eV either way. Silica's is 9.9 eV against a measured 8.9 (Afanas'ev and Stesmans, 2000).", "The quick quench leaves defects in some films, such as molecules of water, or silicon with under four anions."], "this_stack": {"electron_barrier_ev": 2.931, "hole_barrier_ev": 3.536, "r2scan_gap_at_one_k_point_ev": 2.456}, "mean_of_all_stacks": {"electron_barrier_ev": 2.734, "hole_barrier_ev": 3.732, "percent_with_a_gap": 100.0}, "partly_crystallised": false, "strongest_bragg_peak_of_the_cations": 0.182, "closest_pair_across_without_hydrogen": {"atoms": "S–Be", "angstrom": 2.46}, "hydrogens_on_no_anion": 0, "oxygens_with_two_or_more_hydrogens": 1, "silicons_with_under_four_anions": 0, "quench_ps": 14.4, "structure_from_learned_potential": {"lattice_angstrom": [[10.97, 0.0, 0.0], [-5.485, 9.5, 0.0], [0.0, 0.0, 25.939]], "sites_fractional": [["W", 0.1596, 0.6586, 0.0644], ["S", 0.8239, 0.3217, 0.0059], ["S", 0.8263, 0.326, 0.1249], ["W", 0.3259, 0.9915, 0.0656], ["S", 0.993, 0.6584, 0.0038], ["S", 0.9928, 0.6582, 0.1245], ["W", 0.1595, 0.1588, 0.0648], ["S", 0.8274, 0.826, 0.0037], ["S", 0.8255, 0.8246, 0.1243], ["W", 0.3263, 0.4922, 0.0639], ["S", 0.993, 0.1586, 0.0044], ["S", 0.9923, 0.1585, 0.1249], ["W", 0.4927, 0.8248, 0.0645], ["S", 0.1579, 0.4909, 0.0039], ["S", 0.16, 0.4922, 0.1245], ["W", 0.492, 0.3248, 0.0644], ["S", 0.1606, 0.9923, 0.0048], ["S", 0.1588, 0.992, 0.1252], ["W", 0.6596, 0.6595, 0.0634], ["S", 0.3262, 0.3246, 0.004], ["S", 0.3267, 0.3269, 0.1244], ["W", 0.8259, 0.9915, 0.0644], ["S", 0.4925, 0.6587, 0.0035], ["S", 0.4933, 0.6581, 0.1242], ["W", 0.6579, 0.1569, 0.0656], ["S", 0.3264, 0.8262, 0.0045], ["S", 0.3263, 0.8243, 0.1251], ["W", 0.8276, 0.4922, 0.0639], ["S", 0.4913, 0.1575, 0.0057], ["S", 0.4931, 0.1602, 0.1256], ["W", 0.9929, 0.8249, 0.0645], ["S", 0.6597, 0.4904, 0.0037], ["S", 0.6617, 0.4937, 0.1224], ["W", 0.9931, 0.3245, 0.0648], ["S", 0.6592, 0.9926, 0.0043], ["S", 0.6592, 0.9909, 0.1251], ["Be", 0.2456, 0.6114, 0.4755], ["Be", 0.1118, 0.7704, 0.5229], ["O", 0.1626, 0.207, 0.6014], ["O", 0.4503, 0.996, 0.4762], ["O", 0.0852, 0.1674, 0.3607], ["O", 0.4282, 0.4567, 0.4582], ["Be", 0.4302, 0.6186, 0.7809], ["Be", 0.0931, 0.919, 0.4409], ["Be", 0.1326, 0.4614, 0.6286], ["O", 0.8579, 0.8333, 0.8014], ["Be", 0.3167, 0.4151, 0.5065], ["Si", 0.586, 0.497, 0.6544], ["O", 0.3318, 0.6454, 0.7473], ["Si", 0.3877, 0.6204, 0.5779], ["O", 0.3496, 0.325, 0.3736], ["O", 0.3241, 0.5774, 0.5209], ["Si", 0.5305, 0.393, 0.4657], ["Be", 0.0756, 0.2063, 0.7715], ["Si", 0.9786, 0.3133, 0.8495], ["Be", 0.2499, 0.9696, 0.3814], ["Be", 0.5135, 0.2182, 0.8655], ["O", 0.8396, 0.3524, 0.7498], ["Be", 0.6995, 0.3167, 0.4119], ["O", 0.4913, 0.345, 0.8765], ["Si", 0.4377, 0.8984, 0.4258], ["Be", 0.2645, 0.7845, 0.6163], ["O", 0.391, 0.9511, 0.3745], ["O", 0.8179, 0.444, 0.9097], ["Si", 0.1764, 0.062, 0.7811], ["Si", 0.6571, 0.9085, 0.3622], ["Be", 0.2092, 0.4967, 0.7307], ["O", 0.4285, 0.3612, 0.6487], ["Be", 0.946, 0.4844, 0.7766], ["O", 0.6854, 0.8966, 0.5829], ["O", 0.0656, 0.5012, 0.5862], ["O", 0.8558, 0.6839, 0.373], ["Si", 0.6345, 0.7642, 0.7098], ["Si", 0.8079, 0.0399, 0.5547], ["O", 0.9391, 0.2044, 0.7995], ["O", 0.6278, 0.1947, 0.555], ["Be", 0.227, 0.1827, 0.3609], ["Be", 0.0066, 0.6982, 0.3718], ["O", 0.5395, 0.64, 0.5875], ["O", 0.9338, 0.9396, 0.4185], ["O", 0.572, 0.2271, 0.7306], ["O", 0.1132, 0.8313, 0.397], ["Si", 0.5446, 0.4736, 0.838], ["O", 0.4101, 0.4923, 0.8148], ["Si", 0.9484, 0.0878, 0.3938], ["O", 0.5959, 0.3795, 0.4097], ["O", 0.3303, 0.1815, 0.2374], ["O", 0.7318, 0.1126, 0.7207], ["O", 0.5106, 0.2712, 0.3115], ["Be", 0.3629, 0.7901, 0.719], ["Be", 0.8369, 0.2114, 0.759], ["Be", 0.547, 0.626, 0.3512], ["O", 0.8362, 0.1661, 0.5947], ["O", 0.5503, 0.8365, 0.6843], ["O", 0.2338, 0.7585, 0.6774], ["Be", 0.9038, 0.9197, 0.7467], ["Si", 0.0771, 0.624, 0.6941], ["O", 0.6797, 0.7714, 0.3686], ["O", 0.1568, 0.2888, 0.5032], ["Be", 0.4503, 0.9407, 0.318], ["O", 0.9471, 0.027, 0.5415], ["O", 0.2028, 0.2003, 0.8132], ["O", 0.4136, 0.0069, 0.2745], ["O", 0.9296, 0.6756, 0.8588], ["O", 0.2496, 0.0532, 0.4343], ["Si", 0.3152, 0.3418, 0.6042], ["Be", 0.7849, 0.475, 0.6497], ["O", 0.1476, 0.3662, 0.8638], ["O", 0.401, 0.5829, 0.3699], ["O", 0.8691, 0.232, 0.8938], ["O", 0.9442, 0.1967, 0.4358], ["Be", 0.6135, 0.098, 0.4982], ["O", 0.0226, 0.5834, 0.3455], ["O", 0.8009, 0.3353, 0.3714], ["O", 0.697, 0.2414, 0.4635], ["O", 0.8131, 0.0403, 0.3557], ["O", 0.5929, 0.5233, 0.329], ["Be", 0.292, 0.6037, 0.3968], ["O", 0.2004, 0.474, 0.4327], ["Be", 0.6313, 0.3853, 0.7447], ["O", 0.5939, 0.7406, 0.7747], ["Be", 0.5555, 0.8818, 0.6206], ["O", 0.1227, 0.6391, 0.4969], ["O", 0.1238, 0.9211, 0.8131], ["O", 0.7807, 0.4873, 0.2973], ["Be", 0.3424, 0.4417, 0.4045], ["Be", 0.9207, 0.5307, 0.8715], ["O", 0.796, 0.7412, 0.5431], ["Be", 0.9807, 0.8057, 0.8236], ["O", 0.4626, 0.1131, 0.8209], ["Si", 0.3773, 0.1252, 0.2893], ["O", 0.686, 0.4729, 0.6955], ["O", 0.3, 0.0839, 0.7421], ["Be", 0.5903, 0.9987, 0.6989], ["Be", 0.2545, 0.362, 0.8112], ["Be", 0.4993, 0.3637, 0.3588], ["O", 0.044, 0.0572, 0.7464], ["O", 0.468, 0.236, 0.4908], ["O", 0.6455, 0.6382, 0.8605], ["O", 0.109, 0.4906, 0.6855], ["O", 0.6949, 0.8979, 0.8606], ["Be", 0.0988, 0.1786, 0.5462], ["O", 0.1786, 0.3672, 0.7594], ["Be", 0.0118, 0.6325, 0.5978], ["O", 0.6986, 0.5229, 0.6082], ["O", 0.7987, 0.8566, 0.7045], ["Be", 0.0797, 0.3311, 0.4618], ["O", 0.3294, 0.7324, 0.4335], ["O", 0.3942, 0.7675, 0.5984], ["Be", 0.6801, 0.7543, 0.5692], ["O", 0.283, 0.4823, 0.6171], ["O", 0.0544, 0.8608, 0.4997], ["Be", 0.6161, 0.4171, 0.2855], ["O", 0.7505, 0.3115, 0.6481], ["O", 0.3933, 0.3864, 0.551], ["O", 0.9563, 0.3626, 0.4968], ["Si", 0.8898, 0.4396, 0.3253], ["Be", 0.8352, 0.2191, 0.4696], ["O", 0.0355, 0.628, 0.7522], ["Si", 0.703, 0.7798, 0.8264], ["O", 0.595, 0.9263, 0.4172], ["O", 0.5592, 0.6089, 0.6868], ["O", 0.4497, 0.9528, 0.736], ["Be", 0.7693, 0.2911, 0.91], ["Be", 0.3735, 0.0918, 0.468], ["Be", 0.7223, 0.254, 0.7083], ["Be", 0.6305, 0.2974, 0.5124], ["Be", 0.7592, 0.5767, 0.5486], ["O", 0.6321, 0.4596, 0.7921], ["O", 0.9532, 0.5996, 0.6537], ["O", 0.9862, 0.4625, 0.833], ["O", 0.9325, 0.3594, 0.2822], ["Si", 0.4453, 0.0906, 0.7603], ["O", 0.5501, 0.8839, 0.3172], ["Be", 0.829, 0.8005, 0.3897], ["O", 0.1472, 0.7757, 0.5827], ["O", 0.555, 0.425, 0.2301], ["O", 0.6663, 0.4613, 0.5052], ["O", 0.7409, 0.0677, 0.5037], ["O", 0.6072, 0.1833, 0.903], ["Si", 0.6977, 0.1814, 0.6083], ["Si", 0.0041, 0.5019, 0.5285], ["O", 0.2552, 0.0695, 0.3331], ["Be", 0.9349, 0.8728, 0.5259], ["Be", 0.7528, 0.5783, 0.3366], ["O", 0.9041, 0.5642, 0.5499], ["O", 0.5789, 0.0347, 0.636], ["H", 0.4644, 0.3367, 0.2234], ["H", 0.2725, 0.1122, 0.2121], ["H", 0.6101, 0.455, 0.1984], ["H", 0.9229, 0.2715, 0.2936], ["H", 0.8414, 0.6534, 0.8754], ["H", 0.1599, 0.3189, 0.8931], ["H", 0.7662, 0.9965, 0.86], ["H", 0.5891, 0.09, 0.8953]]}, "structure_after_r2scan": {"lattice_angstrom": [[10.97, 0.0, 0.0], [-5.485, 9.5, 0.0], [0.0, 0.0, 25.939]], "sites_fractional": [["W", 0.1399, 0.6441, 0.062], ["S", 0.8051, 0.3074, 0.0034], ["S", 0.8069, 0.3112, 0.1229], ["W", 0.3063, 0.9772, 0.0629], ["S", 0.974, 0.6446, 0.0012], ["S", 0.9734, 0.6438, 0.1225], ["W", 0.14, 0.1441, 0.0624], ["S", 0.8079, 0.8121, 0.0009], ["S", 0.8058, 0.81, 0.1221], ["W", 0.3067, 0.4778, 0.0616], ["S", 0.9742, 0.1441, 0.0017], ["S", 0.9732, 0.1435, 0.123], ["W", 0.4732, 0.8105, 0.062], ["S", 0.1387, 0.4767, 0.0013], ["S", 0.1407, 0.4777, 0.1225], ["W", 0.4729, 0.3105, 0.0616], ["S", 0.1406, 0.9776, 0.0019], ["S", 0.1392, 0.9771, 0.123], ["W", 0.6401, 0.645, 0.0608], ["S", 0.306, 0.3102, 0.0012], ["S", 0.3073, 0.3122, 0.1223], ["W", 0.8069, 0.9776, 0.062], ["S", 0.4727, 0.6446, 0.0007], ["S", 0.4738, 0.6437, 0.122], ["W", 0.6384, 0.1426, 0.0631], ["S", 0.3066, 0.8115, 0.0018], ["S", 0.3067, 0.8098, 0.1229], ["W", 0.8081, 0.4778, 0.0613], ["S", 0.4716, 0.1425, 0.0025], ["S", 0.4729, 0.1449, 0.1233], ["W", 0.9734, 0.8105, 0.062], ["S", 0.6406, 0.4769, 0.0006], ["S", 0.6421, 0.4795, 0.12], ["W", 0.9737, 0.3099, 0.0625], ["S", 0.6398, 0.978, 0.0017], ["S", 0.6397, 0.9761, 0.123], ["Be", 0.2493, 0.6138, 0.4761], ["Be", 0.1184, 0.7752, 0.5233], ["O", 0.1669, 0.2116, 0.6026], ["O", 0.4533, 0.9989, 0.4764], ["O", 0.09, 0.1678, 0.3624], ["O", 0.4335, 0.4623, 0.459], ["Be", 0.4357, 0.6237, 0.7813], ["Be", 0.0969, 0.9213, 0.441], ["Be", 0.1379, 0.4642, 0.629], ["O", 0.8638, 0.8388, 0.8024], ["Be", 0.3211, 0.4186, 0.5073], ["Si", 0.5917, 0.499, 0.6551], ["O", 0.337, 0.6503, 0.7478], ["Si", 0.3932, 0.6247, 0.5784], ["O", 0.3535, 0.327, 0.3752], ["O", 0.3267, 0.5798, 0.5217], ["Si", 0.5342, 0.3966, 0.4662], ["Be", 0.0818, 0.2111, 0.7719], ["Si", 0.9841, 0.3167, 0.8505], ["Be", 0.2532, 0.9705, 0.3814], ["Be", 0.5142, 0.2218, 0.865], ["O", 0.842, 0.3556, 0.7513], ["Be", 0.7022, 0.3184, 0.4126], ["O", 0.4943, 0.3495, 0.8772], ["Si", 0.4419, 0.901, 0.4261], ["Be", 0.2707, 0.7906, 0.6168], ["O", 0.3956, 0.9541, 0.3749], ["O", 0.8186, 0.4459, 0.9081], ["Si", 0.1826, 0.0662, 0.7804], ["Si", 0.662, 0.9116, 0.3627], ["Be", 0.2148, 0.5011, 0.731], ["O", 0.4337, 0.3634, 0.6496], ["Be", 0.9516, 0.4875, 0.7775], ["O", 0.6927, 0.9012, 0.5842], ["O", 0.0709, 0.5047, 0.587], ["O", 0.858, 0.6835, 0.3753], ["Si", 0.6418, 0.7678, 0.7096], ["Si", 0.8134, 0.0439, 0.5554], ["O", 0.9456, 0.2095, 0.8], ["O", 0.6322, 0.1994, 0.5559], ["Be", 0.2319, 0.1823, 0.3639], ["Be", 0.009, 0.6981, 0.3734], ["O", 0.5451, 0.6446, 0.5866], ["O", 0.9364, 0.9402, 0.4199], ["O", 0.5762, 0.2304, 0.7308], ["O", 0.1172, 0.8328, 0.3972], ["Si", 0.5487, 0.4786, 0.8388], ["O", 0.4146, 0.4984, 0.8159], ["Si", 0.9524, 0.0893, 0.395], ["O", 0.5993, 0.3815, 0.4104], ["O", 0.3328, 0.1856, 0.239], ["O", 0.737, 0.1163, 0.7216], ["O", 0.5146, 0.2734, 0.3124], ["Be", 0.3633, 0.7934, 0.7205], ["Be", 0.8411, 0.2148, 0.7602], ["Be", 0.5507, 0.6285, 0.3519], ["O", 0.842, 0.171, 0.595], ["O", 0.5597, 0.842, 0.6843], ["O", 0.2378, 0.7623, 0.678], ["Be", 0.9103, 0.9237, 0.7475], ["Si", 0.0815, 0.627, 0.6945], ["O", 0.6835, 0.7738, 0.3691], ["O", 0.1618, 0.2915, 0.504], ["Be", 0.4561, 0.9454, 0.3184], ["O", 0.9526, 0.0314, 0.5419], ["O", 0.2117, 0.205, 0.8126], ["O", 0.419, 0.0111, 0.2749], ["O", 0.9361, 0.6803, 0.8593], ["O", 0.2531, 0.0577, 0.4337], ["Si", 0.3204, 0.3458, 0.6053], ["Be", 0.7908, 0.4789, 0.65], ["O", 0.1526, 0.3674, 0.8643], ["O", 0.4042, 0.5852, 0.3701], ["O", 0.8736, 0.235, 0.8945], ["O", 0.9478, 0.1984, 0.4367], ["Be", 0.6169, 0.1006, 0.4986], ["O", 0.0252, 0.5832, 0.3471], ["O", 0.8035, 0.3352, 0.3723], ["O", 0.7002, 0.2434, 0.4642], ["O", 0.8184, 0.0427, 0.3565], ["O", 0.5963, 0.5253, 0.3301], ["Be", 0.2956, 0.6059, 0.3973], ["O", 0.2041, 0.476, 0.4333], ["Be", 0.6377, 0.3891, 0.7456], ["O", 0.5994, 0.743, 0.7745], ["Be", 0.5622, 0.8862, 0.6211], ["O", 0.1268, 0.6419, 0.4975], ["O", 0.1288, 0.9247, 0.8122], ["O", 0.7844, 0.4894, 0.2984], ["Be", 0.3465, 0.4448, 0.4051], ["Be", 0.9256, 0.5343, 0.8715], ["O", 0.8025, 0.7451, 0.5438], ["Be", 0.9859, 0.81, 0.824], ["O", 0.4574, 0.1174, 0.82], ["Si", 0.381, 0.128, 0.29], ["O", 0.693, 0.4773, 0.6965], ["O", 0.3017, 0.0846, 0.7395], ["Be", 0.5962, 0.002, 0.6993], ["Be", 0.2606, 0.3663, 0.8119], ["Be", 0.5025, 0.3658, 0.3596], ["O", 0.0491, 0.0626, 0.7466], ["O", 0.4703, 0.239, 0.4912], ["O", 0.6513, 0.6437, 0.8608], ["O", 0.1137, 0.494, 0.686], ["O", 0.6954, 0.905, 0.8571], ["Be", 0.1038, 0.1816, 0.5472], ["O", 0.1841, 0.3722, 0.7601], ["Be", 0.0172, 0.6376, 0.5982], ["O", 0.7034, 0.5251, 0.6088], ["O", 0.8063, 0.8583, 0.7053], ["Be", 0.0844, 0.3328, 0.4624], ["O", 0.3339, 0.7351, 0.4341], ["O", 0.3996, 0.7716, 0.5993], ["Be", 0.6865, 0.7591, 0.5697], ["O", 0.2896, 0.4872, 0.6182], ["O", 0.0606, 0.8651, 0.5001], ["Be", 0.6203, 0.4188, 0.2862], ["O", 0.7565, 0.3152, 0.6491], ["O", 0.3979, 0.3901, 0.5519], ["O", 0.9597, 0.3647, 0.4977], ["Si", 0.8926, 0.44, 0.3262], ["Be", 0.8392, 0.2223, 0.4702], ["O", 0.0408, 0.6304, 0.7527], ["Si", 0.7079, 0.7845, 0.8264], ["O", 0.5993, 0.9289, 0.4177], ["O", 0.5654, 0.613, 0.6862], ["O", 0.4545, 0.9561, 0.7363], ["Be", 0.7716, 0.2933, 0.9095], ["Be", 0.3763, 0.0949, 0.4679], ["Be", 0.727, 0.257, 0.709], ["Be", 0.6333, 0.3003, 0.5131], ["Be", 0.7641, 0.5802, 0.549], ["O", 0.6336, 0.4637, 0.7922], ["O", 0.9581, 0.6039, 0.6542], ["O", 0.9924, 0.4662, 0.8338], ["O", 0.9315, 0.3593, 0.2822], ["Si", 0.4473, 0.0937, 0.7594], ["O", 0.5561, 0.8886, 0.3174], ["Be", 0.8318, 0.8012, 0.3908], ["O", 0.1528, 0.78, 0.5831], ["O", 0.5596, 0.4263, 0.2308], ["O", 0.6698, 0.4643, 0.5059], ["O", 0.7439, 0.0697, 0.5047], ["O", 0.6105, 0.1852, 0.9], ["Si", 0.703, 0.1859, 0.6088], ["Si", 0.0086, 0.5046, 0.5293], ["O", 0.2589, 0.071, 0.3338], ["Be", 0.9403, 0.8768, 0.5261], ["Be", 0.7559, 0.5795, 0.338], ["O", 0.9083, 0.5663, 0.5508], ["O", 0.5849, 0.0391, 0.6366], ["H", 0.4668, 0.3405, 0.2242], ["H", 0.2617, 0.117, 0.2166], ["H", 0.6125, 0.458, 0.1988], ["H", 0.9326, 0.2767, 0.294], ["H", 0.8487, 0.6581, 0.8766], ["H", 0.1698, 0.3324, 0.896], ["H", 0.7727, 0.9971, 0.8659], ["H", 0.5917, 0.092, 0.8913]]}, "definitions": "The barrier for holes is the channel's valence edge less the insulator's, and that for electrons is the insulator's conduction edge less the channel's. By our own rule, the glass's valence edge passes over one filled level for every 20 anions, which in oxides usually puts it 0.2 to 0.7 eV under the highest, and with nitrogen can put it further. Its conduction edge passes over up to as many empty levels that are spread over fewer than ten atoms.", "run_times": ["r²SCAN and HSE06 on the channel in our DFT code, 2 runs (3 to 12 atoms): 22 to 28 s each on 16 vCPUs (AMD EPYC, Intel Xeon).", "melt, quench and vibrations of the glass with PET-MAD, 6 runs (138 atoms): 3,272 to 3,628 s each on 4 vCPUs (AMD EPYC).", "r²SCAN relaxation of the glass in our DFT code, 6 runs (138 atoms): 117 to 315 s each on 16 vCPUs (AMD EPYC).", "levels of the glass in our DFT code, once with HSE06 and twice with dielectric-dependent PBE0, 6 runs (138 atoms): 166 to 280 s each on 16 vCPUs (AMD EPYC, Intel Xeon).", "melt and quench of the film with PET-MAD, 16 runs (159 atoms): 1,668 to 4,202 s each on 4 vCPUs (AMD EPYC, Intel Xeon).", "relaxation of the sheet on the film with PET-MAD and D3, 16 runs (195 atoms): 290 to 954 s each on 4 vCPUs (AMD EPYC, Intel Xeon).", "r²SCAN+rVV10 relaxation of the stack in our DFT code, 16 runs (195 atoms): 58 to 148 s each on 16 vCPUs (AMD EPYC, Intel Xeon)."]}